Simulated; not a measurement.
{"formula": "CsK2SbF6", "space_group": "R3", "property": "electric field gradients and quadrupole couplings", "method": {"name": "r²SCAN", "program": "dft", "known_error": "In our tests on 74 crystals, 83 quadrupole couplings of various elements lay typically 10% from the measured ones, and within 25% four times in five, though small ones can be far off."}, "notes": ["The gradients are for atoms at rest. Vzz is the tensor's principal value of largest size. A coupling is the size of eQVzz/h, for the isotope's tabulated quadrupole moment Q (Stone, IAEA, INDC(NDS)-0833, 2021). A site's number counts its element's sites in the structure's order.", "Spin–orbit coupling is left out, which can move the gradients at and beside Sb. In our tests it moved some heavy elements' by next to nothing, and Bi's in Bi₂Se₃ by over half.", "The remaining notes are on the crystal's structure and ground state.", "The gap of a halide in r²SCAN is typically 25 to 35% too narrow, by our tests."], "values": {"sites": {"Cs": {"Vzz_1e21_V_per_m2": 1.85, "asymmetry": 0.0, "isotope": "133Cs", "quadrupole_coupling_size_MHz": 0.154, "highest_NQR_line_MHz": 0.033}, "K1": {"Vzz_1e21_V_per_m2": 2.74, "asymmetry": 0.0, "isotope": "39K", "quadrupole_coupling_size_MHz": 3.99, "highest_NQR_line_MHz": 1.99}, "K2": {"Vzz_1e21_V_per_m2": 0.47, "asymmetry": 0.0, "isotope": "39K", "quadrupole_coupling_size_MHz": 0.69, "highest_NQR_line_MHz": 0.345}, "Sb": {"Vzz_1e21_V_per_m2": -25.1, "asymmetry": 0.0, "Vzz_axis": "along c", "isotope": "121Sb", "quadrupole_coupling_size_MHz": 329, "highest_NQR_line_MHz": 98.7}, "F1": {"Vzz_1e21_V_per_m2": 4.03, "asymmetry": 0.27}, "F2": {"Vzz_1e21_V_per_m2": 10.5, "asymmetry": 0.1}}}, "structure": {"cell": {"a": 6.779, "c": 15.4}, "sites": [["Cs", "3a", 0, 0, 0], ["K", "3a", 0, 0, 0.2393], ["K", "3a", 0, 0, 0.747], ["Sb", "3a", 0, 0, 0.5119], ["F", "9b", 0.0104, 0.3533, 0.8095], ["F", "9b", 0.1127, 0.6722, 0.2673]], "relaxed_in": "r²SCAN", "starting_structure": "a calculated one from the Alexandria database"}, "ground_state": {"method": "r²SCAN", "program": "dft", "energy_above_hull_meV_per_atom": 52, "magnetic_order": "none"}, "notes_on_the_results": {"notes": ["By Löwdin's projections, Sb's p orbital along the axis of Vzz holds 0.65 electrons, and the two across it 0.45 each on average. These counts move charge from anions to cations, so they compare only between sites with like neighbours, and to about 0.03 electron. In our tests an imbalance of under 0.2 electron followed the gradient poorly."]}, "run_times": {"this_property": ["r²SCAN single point with electric field gradients (10 atoms, 6×6×6 k-mesh): 19 s on 4 vCPUs (Intel Xeon).", "r²SCAN single point (10 atoms, 6×6×6 k-mesh): 33 s on 4 vCPUs (Intel Xeon).", "Together these used 3.5 vCPU-minutes."]}}